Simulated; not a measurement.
{"material": "amorphous SiO₂/largely crystalline HfO₂ with an oxide layer of 50% In and 50% Nb, at 10.9×10¹⁴ cations/cm²", "family": "thinner and thicker dipole layers between amorphous silica and largely crystalline hafnia", "design": {"dopant": "Nb", "codopant": "In", "share": 50, "cations": 12}, "added_cations_1e14_per_cm2": {"In": 5.44, "Nb": 5.44}, "method": "Learned potentials made this structure. NEP89 quenched the two films, and PET-MAD relaxed them, and then, with every mass set to 25 u, melted the middle of the stack at 5000 K, held it at 3200 K for 4.5 ps, cooled it to 1400 K in 9 ps and then to 100 K, and relaxed it. r²SCAN at 500 eV (PAW, Γ point, dipole correction) then relaxed it for up to 12 steps, towards 0.12 eV/Å. Atoms tagged 0 stayed where the potentials put them, and those tagged 2 moved as one body. The undoped stacks' and crystalline oxides' values were calculated beforehand in the DFT code, with the same PAW files. A threshold shift is the vacuum step of a blank, which is the same stack with a layer of HfO₂, less this stack's. The blank's layer has as many cations as this one. What HSE06 adds to the blank is taken from a blank with eight. No cell was tested for whether bonds still join the silica to the hafnia.", "check_against_measurements": "At this dose the method failed its check. With La, Al and Y, mean shifts from the blank were 0.37 V off, where predicting no shift gives 0.29, though the three came out in the measured order. From the stack with no layer, which wasn't the check's zero, they were 0.20 V off. The measured values were interpolated or scaled from other doses, and the other elements and quantities are unchecked at this one. No measured shift was compared for In. No measured shift was compared for Nb.", "limits": "There is no silicon channel, gate metal or fixed charge, and the layer was put at the interface by hand. The potentials have no explicit long-range electrostatics. PET-MAD's energies favour large dipoles more than r²SCAN's do, so it probably exaggerates differences between layers. The slab's free faces can set its gap. The melt's height is fixed by an assumed volume for each oxide, which the added thickness mostly repeats.", "note": "This is one small glass. Its step scatters from glass to glass by 0.6 to 1.2 V, depending on the layer, so only the mean of many is a prediction. A state's shares are as the DFT code divides it among the atoms, and another division would give other shares.", "zero_of_the_shifts": "The blank only adds HfO₂ to HfO₂, which should shift nothing, yet its vacuum step lies 0.41 ± 0.05 V from that of the stack with no layer, for an unknown cause. So the zero of these shifts is unsure by about that much, and those from the blank were mostly more negative than the measured ones. This layer's mean shift is negative from the blank and positive from the stack with no layer, so the calculation doesn't show which way it moves a threshold.", "threshold_shift_of_all_cells_V": {"mean": -0.185, "standard_error": 0.071, "cells": 127, "mean_from_the_stack_with_no_layer": 0.226}, "r2SCAN": {"vacuum_step_hafnia_less_silica_eV": -2.815, "slab_gap_eV": 2.881, "highest_filled_state_shares": {"Si": 0.03, "O": 0.95, "Hf": 0.0, "Nb": 0.0, "In": 0.01}, "lowest_empty_state_shares": {"Si": 0.01, "O": 0.31, "Hf": 0.04, "Nb": 0.6, "In": 0.04}, "threshold_shift_V": 0.879, "largest_force_left_eV_per_angstrom": 0.1, "dopants": {"In": {"effective_coordination_number": 5.24, "oxygen_bond_angstrom": 2.143, "share_of_its_oxygens_on_Si": 0.29, "share_of_its_oxygens_on_Hf": 0.57}, "Nb": {"effective_coordination_number": 4.9, "oxygen_bond_angstrom": 1.931, "share_of_its_oxygens_on_Si": 0.39, "share_of_its_oxygens_on_Hf": 0.36}}, "Si_O_Si_bridges": 40, "oxygens_on_one_Si": 16, "O_O_bonds": 0}, "structure_from_the_learned_potentials": {"cell_angstrom": [10.5, 10.5, 31.0], "elements": "Si O Si Si Si O O Si O O Si O O O O O Si O Si O O O O Si O Si Si O O O O Si O O O Si Si Si O O O Si Si Si Si O Si O O O O O O Si O O Si O O O O O O O O O Si O O Si O O Hf Hf O O O O Hf O Hf O O O O O O O Hf O O O O Hf Hf O O O Hf Hf O O Hf Hf O O O Hf O O O O O O O Hf Hf O Hf O O O O O O O O Hf O Hf O Hf Hf O O Hf O Hf O Hf O Hf Hf O Nb O In O O O In O O In O O O O Nb O In Nb O Nb O O O In O O O O O O O In Nb O O Nb", "tags": "000101000001100001110101011000110100001110110110101011000011010011101011212221211122111211212222122122212211221122212211112211121211211221221111111111111111111111111111111111111111", "positions_angstrom": [[4.517, 4.554, 6.292], [3.075, 4.313, 6.985], [4.161, 9.939, 6.309], [7.987, 9.275, 13.002], [8.043, 7.101, 6.374], [4.275, 0.736, 10.321], [4.951, 3.144, 5.635], [3.866, 0.668, 8.79], [1.1, 3.578, 8.652], [8.564, 9.489, 8.74], [5.426, 1.963, 6.652], [1.354, 0.014, 12.5], [9.33, 10.168, 13.195], [9.339, 2.092, 8.38], [1.422, 2.11, 6.544], [8.844, 5.83, 5.778], [1.598, 0.598, 7.125], [5.374, 1.173, 13.253], [4.253, 1.176, 14.364], [7.593, 9.411, 11.404], [9.036, 8.365, 6.436], [2.63, 5.753, 13.132], [6.899, 2.22, 7.218], [8.462, 6.466, 11.84], [2.257, 0.732, 8.604], [5.593, 5.524, 11.27], [8.708, 8.884, 10.254], [7.51, 6.721, 7.872], [4.508, 1.939, 8.006], [8.569, 0.456, 6.483], [10.177, 9.266, 10.851], [2.14, 9.539, 13.515], [5.689, 4.797, 7.399], [0.396, 5.62, 14.674], [2.621, 10.382, 6.089], [6.006, 6.187, 8.171], [9.541, 4.578, 6.493], [8.461, 1.982, 6.999], [4.809, 6.677, 12.144], [5.702, 6.068, 9.736], [8.645, 7.255, 10.43], [9.264, 9.726, 7.273], [1.739, 4.886, 14.119], [3.914, 7.638, 16.292], [1.624, 3.633, 7.099], [3.257, 10.385, 14.32], [10.354, 10.459, 11.939], [5.227, 0.574, 5.837], [5.002, 4.066, 11.409], [0.638, 4.596, 6.234], [9.891, 1.291, 11.215], [5.017, 7.252, 7.45], [6.7, 0.313, 17.002], [3.629, 7.012, 13.164], [9.304, 4.631, 8.127], [4.519, 5.859, 5.301], [5.155, 7.275, 5.824], [0.322, 10.137, 7.318], [3.611, 2.899, 17.793], [1.029, 3.734, 13.242], [6.736, 7.377, 5.44], [3.577, 6.42, 17.298], [4.384, 8.617, 5.402], [4.37, 9.854, 7.948], [4.013, 7.231, 14.73], [9.484, 3.617, 10.503], [8.689, 2.382, 11.232], [8.979, 3.137, 5.977], [5.391, 8.318, 16.542], [10.008, 3.449, 9.012], [3.42, 2.594, 14.306], [7.106, 5.638, 11.881], [3.732, 2.983, 24.179], [2.0, 6.54, 21.527], [8.975, 1.572, 23.694], [3.734, 1.611, 25.653], [1.984, 4.101, 23.877], [1.895, 10.49, 20.111], [0.233, 2.986, 24.174], [7.187, 2.682, 22.021], [5.639, 1.314, 21.601], [0.272, 7.441, 16.814], [5.48, 1.572, 23.693], [3.73, 6.87, 25.624], [1.483, 0.762, 16.499], [0.317, 7.944, 22.01], [7.268, 7.951, 21.955], [1.987, 9.358, 23.865], [5.503, 6.628, 21.455], [7.273, 0.124, 21.818], [7.232, 4.431, 25.698], [0.138, 5.399, 21.394], [3.729, 4.428, 25.699], [0.235, 8.241, 24.145], [5.48, 5.579, 25.263], [8.98, 4.098, 23.882], [3.909, 0.157, 18.538], [3.738, 9.667, 25.683], [8.985, 0.316, 25.271], [0.204, 9.329, 20.425], [5.48, 4.099, 23.887], [0.234, 4.431, 25.692], [7.235, 8.237, 24.149], [3.762, 3.978, 20.468], [0.231, 6.871, 25.617], [5.478, 6.826, 23.671], [3.696, 2.713, 22.098], [9.015, 6.571, 21.641], [5.489, 9.355, 23.868], [1.984, 6.83, 23.667], [0.494, 9.445, 18.375], [7.39, 5.509, 21.301], [7.229, 1.613, 25.655], [0.236, 9.668, 25.683], [0.234, 1.612, 25.644], [8.951, 1.468, 21.55], [3.736, 8.238, 24.147], [7.229, 6.871, 25.626], [7.294, 4.19, 16.542], [3.643, 7.971, 21.932], [9.134, 7.799, 20.022], [8.399, 2.546, 16.807], [8.976, 6.827, 23.668], [7.239, 9.668, 25.689], [3.914, 0.162, 21.571], [2.192, 5.169, 19.854], [9.054, 10.48, 20.055], [1.984, 5.579, 25.256], [8.924, 3.032, 20.095], [7.229, 2.985, 24.18], [0.272, 2.714, 21.936], [7.382, 9.228, 20.213], [8.982, 5.579, 25.258], [0.201, 0.216, 21.931], [9.597, 5.503, 12.415], [5.487, 0.317, 25.272], [1.988, 1.574, 23.692], [0.282, 3.86, 19.901], [8.984, 9.356, 23.866], [1.988, 0.317, 25.269], [2.455, 4.554, 15.553], [1.95, 1.349, 21.672], [3.658, 9.236, 20.205], [6.295, 2.99, 17.93], [5.471, 1.291, 18.078], [8.525, 2.879, 12.786], [7.033, 3.991, 19.827], [5.453, 4.39, 15.717], [2.023, 7.854, 19.891], [8.271, 7.554, 15.948], [9.929, 7.368, 14.73], [10.418, 5.402, 18.599], [7.094, 9.428, 14.337], [5.398, 2.052, 11.374], [3.723, 5.452, 21.896], [5.453, 8.206, 20.091], [2.753, 8.734, 16.658], [8.469, 4.698, 15.007], [0.943, 9.428, 16.62], [10.272, 2.541, 15.006], [1.712, 6.406, 18.118], [3.913, 3.427, 15.973], [5.283, 5.218, 19.963], [9.67, 4.024, 13.703], [6.222, 0.328, 19.579], [7.631, 8.652, 18.158], [8.545, 7.674, 13.055], [2.19, 1.389, 18.368], [7.303, 1.947, 10.641], [1.01, 8.869, 14.555], [2.066, 2.662, 20.094], [5.195, 2.513, 20.02], [4.706, 1.473, 15.974], [9.588, 10.299, 16.243], [2.843, 8.346, 12.693], [8.988, 6.938, 17.966], [9.97, 1.673, 16.552], [0.346, 2.452, 18.155], [7.654, 5.328, 18.087], [7.071, 9.072, 16.33]]}, "structure_after_r2SCAN": {"cell_angstrom": [10.5, 10.5, 31.0], "elements": "Si O Si Si Si O O Si O O Si O O O O O Si O Si O O O O Si O Si Si O O O O Si O O O Si Si Si O O O Si Si Si Si O Si O O O O O O Si O O Si O O O O O O O O O Si O O Si O O Hf Hf O O O O Hf O Hf O O O O O O O Hf O O O O Hf Hf O O O Hf Hf O O Hf Hf O O O Hf O O O O O O O Hf Hf O Hf O O O O O O O O Hf O Hf O Hf Hf O O Hf O Hf O Hf O Hf Hf O Nb O In O O O In O O In O O O O Nb O In Nb O Nb O O O In O O O O O O O In Nb O O Nb", "tags": "000101000001100001110101011000110100001110110110101011000011010011101011212221211122111211212222122122212211221122212211112211121211211221221111111111111111111111111111111111111111", "positions_angstrom": [[4.517, 4.554, 6.292], [3.075, 4.313, 6.985], [4.161, 9.939, 6.309], [8.245, 9.209, 12.951], [8.043, 7.101, 6.374], [4.314, 0.752, 10.316], [4.951, 3.144, 5.635], [3.866, 0.668, 8.79], [1.1, 3.578, 8.652], [8.564, 9.489, 8.74], [5.426, 1.963, 6.652], [1.617, -0.081, 12.358], [9.61, 10.071, 13.122], [9.339, 2.092, 8.38], [1.422, 2.11, 6.544], [8.844, 5.83, 5.778], [1.598, 0.598, 7.125], [5.701, 0.986, 13.115], [4.595, 1.079, 14.23], [7.781, 9.353, 11.392], [9.036, 8.365, 6.436], [3.094, 5.738, 13.03], [6.899, 2.22, 7.218], [8.762, 6.426, 11.752], [2.257, 0.732, 8.604], [5.897, 5.475, 11.258], [8.858, 8.874, 10.205], [7.51, 6.721, 7.872], [4.508, 1.939, 8.006], [8.569, 0.456, 6.483], [10.343, 9.329, 10.703], [2.44, 9.49, 13.378], [5.689, 4.797, 7.399], [0.873, 5.625, 14.574], [2.621, 10.382, 6.089], [6.006, 6.187, 8.171], [9.541, 4.578, 6.493], [8.461, 1.982, 6.999], [5.294, 6.692, 12.191], [5.785, 6.041, 9.744], [8.904, 7.246, 10.366], [9.264, 9.726, 7.273], [2.183, 4.869, 13.987], [4.294, 7.683, 16.216], [1.624, 3.633, 7.099], [3.513, 10.362, 14.211], [10.596, 10.439, 11.852], [5.227, 0.574, 5.837], [5.291, 4.029, 11.467], [0.638, 4.596, 6.234], [10.152, 1.352, 11.283], [5.017, 7.252, 7.45], [7.145, 0.366, 16.897], [4.035, 7.035, 13.098], [9.304, 4.631, 8.127], [4.519, 5.859, 5.301], [5.155, 7.275, 5.824], [0.322, 10.137, 7.318], [4.117, 2.878, 17.621], [1.43, 3.767, 13.074], [6.736, 7.377, 5.44], [3.97, 6.437, 17.186], [4.384, 8.617, 5.402], [4.37, 9.854, 7.948], [4.399, 7.302, 14.656], [9.556, 3.624, 10.524], [8.883, 2.365, 11.317], [8.979, 3.137, 5.977], [5.762, 8.349, 16.526], [10.008, 3.449, 9.012], [3.856, 2.545, 14.121], [7.464, 5.512, 11.734], [4.217, 3.083, 24.053], [2.463, 6.63, 21.41], [9.46, 1.672, 23.567], [4.219, 1.711, 25.527], [2.47, 4.201, 23.75], [2.358, 10.562, 19.99], [0.718, 3.086, 24.048], [7.662, 2.785, 21.901], [6.113, 1.424, 21.47], [0.654, 7.483, 16.701], [5.965, 1.672, 23.567], [4.215, 6.97, 25.498], [1.912, 0.789, 16.401], [0.795, 8.048, 21.891], [7.749, 8.048, 21.84], [2.472, 9.458, 23.739], [5.981, 6.728, 21.329], [7.744, 0.228, 21.713], [7.717, 4.531, 25.571], [0.615, 5.502, 21.289], [4.214, 4.528, 25.573], [0.72, 8.341, 24.019], [5.965, 5.679, 25.136], [9.466, 4.198, 23.756], [4.382, 0.212, 18.434], [4.223, 9.767, 25.557], [9.47, 0.416, 25.144], [0.661, 9.419, 20.294], [5.965, 4.199, 23.761], [0.719, 4.531, 25.566], [7.72, 8.337, 24.023], [4.236, 4.09, 20.352], [0.716, 6.971, 25.491], [5.963, 6.926, 23.545], [4.182, 2.815, 21.974], [9.496, 6.66, 21.52], [5.974, 9.455, 23.742], [2.469, 6.93, 23.54], [0.906, 9.487, 18.252], [7.872, 5.607, 21.16], [7.714, 1.713, 25.528], [0.721, 9.768, 25.557], [0.719, 1.712, 25.518], [9.421, 1.555, 21.427], [4.221, 8.338, 24.02], [7.714, 6.971, 25.499], [7.741, 4.265, 16.381], [4.111, 8.078, 21.817], [9.602, 7.895, 19.913], [8.865, 2.653, 16.698], [9.461, 6.927, 23.541], [7.724, 9.768, 25.562], [4.38, 0.272, 21.439], [2.648, 5.248, 19.738], [9.514, 10.574, 19.941], [2.469, 5.679, 25.129], [9.391, 3.116, 19.975], [7.714, 3.085, 24.054], [0.766, 2.823, 21.8], [7.838, 9.331, 20.102], [9.467, 5.679, 25.132], [0.678, 0.325, 21.796], [9.973, 5.548, 12.326], [5.972, 0.417, 25.146], [2.473, 1.674, 23.565], [0.758, 3.923, 19.789], [9.47, 9.456, 23.74], [2.473, 0.417, 25.143], [2.918, 4.491, 15.4], [2.441, 1.434, 21.541], [4.125, 9.319, 20.088], [6.728, 3.053, 17.755], [5.92, 1.362, 17.944], [8.811, 2.914, 12.865], [7.505, 4.088, 19.674], [5.925, 4.34, 15.482], [2.501, 7.93, 19.774], [8.644, 7.608, 15.878], [10.26, 7.284, 14.623], [10.84, 5.475, 18.525], [7.383, 9.403, 14.299], [5.564, 1.998, 11.303], [4.198, 5.558, 21.777], [5.92, 8.3, 19.986], [3.13, 8.766, 16.571], [8.963, 4.85, 14.917], [1.307, 9.472, 16.476], [10.758, 2.638, 14.925], [2.113, 6.498, 18.008], [4.387, 3.376, 15.776], [5.756, 5.333, 19.843], [10.094, 4.055, 13.594], [6.677, 0.436, 19.49], [8.057, 8.72, 18.079], [8.777, 7.603, 13.001], [2.659, 1.434, 18.233], [7.519, 1.833, 10.767], [1.34, 8.814, 14.442], [2.57, 2.736, 19.96], [5.689, 2.648, 19.894], [5.082, 1.401, 15.822], [10.024, 10.396, 16.108], [3.196, 8.316, 12.578], [9.403, 7.005, 17.885], [10.427, 1.759, 16.457], [0.822, 2.531, 18.054], [8.068, 5.392, 17.948], [7.436, 9.096, 16.253]]}, "run_times": ["melt and quench of 2 cells with the learned potential PET-MAD, 64 runs (180 atoms): 2,372 to 5,645 s each on 4 vCPUs (AMD EPYC, Intel Xeon).", "r²SCAN relaxation, 128 runs (180 atoms): 135 to 1,018 s each on 16 vCPUs (AMD EPYC, Intel Xeon).", "HSE06 single point, 4 runs (180 atoms): 771 to 895 s each on 16 vCPUs (AMD EPYC)."]}